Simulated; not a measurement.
{"formula": "CaZn2P2", "space_group": "P-3m1", "property": "the band gap in LAK, TASK, mTASK or HLE17, semilocal stand-ins for a hybrid", "method": {"name": "a meta-GGA made for gaps, starting from the crystal as relaxed in r²SCAN", "program": "VASP 6.6.1", "settings": {"functional": "HLE17"}, "run_in": "HLE17", "in_general": "Each meta-GGA is self-consistent on the ground state's structure and magnetic order, without spin–orbit coupling. Against measured gaps, our mean signed errors for s–p semiconductors and for insulators over 4.5 eV were: TASK +0.1 and −0.5 eV, mTASK +0.4 and +0.5, LAK −0.2 and −2.4, HLE17 −0.3 and −1.7, and r²SCAN −0.6 and −2.5. All were low for oxides with empty d shells, and TASK averaged −0.7 in oxides and fluorides. VASP gives the levels, and our own scripts find the band edges. Any check in GPAW calls Libxc through a wrapper of our own for LAK and HLE17, and makes some of its PAW files afresh.", "caveats": ["HLE17's authors scaled its exchange and correlation empirically, partly to match semiconductors' measured band gaps, and this crystal may have been among those used."]}, "structure": {"cell": {"a": 4.013, "c": 6.812}, "sites": [["Ca", "1a", 0, 0, 0], ["Zn", "2d", "1/3", "2/3", 0.3668], ["P", "2d", "1/3", "2/3", 0.7367]], "relaxed_in": "r²SCAN", "starting_structure": "a measured one from the Crystallography Open Database"}, "values": {"band_gap_in_HLE17_in_eV": 1.53, "excess_of_the_least_direct_gap_over_the_band_gap_in_HLE17_in_eV": 0.17}, "notes_on_the_results": {"notes": ["Band gap in HLE17, by VASP, on the structure that r²SCAN gave: 1.53 eV, indirect, from Γ to M. The least direct gap is 1.70 eV, at Γ.", "Band gap in r²SCAN itself, by our DFT code in the ground state: 1.12 eV, indirect, from Γ to M."]}, "run_times": {"this_calculation": ["VASP, HLE17 ground state and band-edge search (5 atoms, 144 k-points): 64 s on 16 vCPUs (AMD EPYC)."]}}